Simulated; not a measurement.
{"formula": "Zr2Zn2InGa", "space_group": "P-6m2", "property": "orbital make-up of the electronic states", "method": {"name": "r²SCAN, with Löwdin's projections of the states", "program": "our DFT code", "known_error": "In our tests on 61 crystals, our DFT code and VASP agreed within 0.05 eV on a centre and 1 point on a share nine times in ten, but another choice of orbitals often changes a share by 10 to 60% of itself, and typically moves a centre by 0.1 eV, or by 0.3 for an early metal's d and 0.7 for a metal's p."}, "notes": ["Our DFT code projects the states on free atoms' orbitals, made orthogonal by Löwdin's method, and our own script averages over energy, so counts and shares are approximate.", "A shell's centre is the mean energy of the middle 80% of its filled states, over all its element's atoms, and its marks are the means around their 10% and 90% points. Its count includes its share of the bonds, so a formally empty shell has one too.", "In our tests against measurement (in arXiv:1505.05245 and arXiv:2007.11150), r²SCAN put the d states of Zn and Cd 1.6 to 3.2 eV too high.", "Energies are from the Fermi level, and states are counted down to −17 eV. A shell may have gaps between its marks, so its centre is a mean and needn't be a level. Weight in a distant band can pull a mark far out, and the centre too.", "Densities of states are of both spins, and are converged to about 5%, except beside narrow peaks and in dips. Those at the Fermi level are averaged over about 0.1 eV, so beside a steep edge they take in its tail.", "The rest of the states lies in shells that aren't named, such as most elements' outer s, or in no orbital, as between the atoms. Most metals' empty p shells aren't projected on, so their neighbours' counts and shares take in part of that weight.", "These states are calculated without spin–orbit coupling, which would split In 5p."], "structure": {"cell": {"a": 4.414, "c": 6.506}, "sites": [["Zr", "2g", 0, 0, 0.2412], ["Zn", "1c", "1/3", "2/3", 0], ["Zn", "1f", "2/3", "1/3", 0.5], ["In", "1d", "1/3", "2/3", 0.5], ["Ga", "1e", "2/3", "1/3", 0]], "relaxed_in": "r²SCAN", "starting_structure": "a calculated one from the Open Quantum Materials Database"}, "values": {"filled_shells": {"Zr 4d": {"electrons_per_atom": 3.3, "centre_eV": -1.99, "lower_mark_eV": -5.9, "upper_mark_eV": -0.4}, "Zn 3d": {"electrons_per_atom": 9.9, "centre_eV": -7.69, "lower_mark_eV": -8.0, "upper_mark_eV": -7.4}, "In 5s": {"electrons_per_atom": 1.2, "centre_eV": -6.7, "lower_mark_eV": -8.8, "upper_mark_eV": -3.4}, "In 5p": {"electrons_per_atom": 2.9, "centre_eV": -2.92, "lower_mark_eV": -6.7, "upper_mark_eV": -1.0}, "Ga 4s": {"electrons_per_atom": 1.3, "centre_eV": -7.06, "lower_mark_eV": -8.9, "upper_mark_eV": -3.7}, "Ga 4p": {"electrons_per_atom": 2.9, "centre_eV": -2.86, "lower_mark_eV": -6.5, "upper_mark_eV": -1.0}}, "states_at_the_fermi_level_per_eV_per_atom": 0.36, "mean_states_per_eV_per_atom_in_ranges_from_the_fermi_level": {"−1.5 to 0 eV": 0.53, "−0.3 to 0 eV": 0.35, "0 to 0.3 eV": 0.3, "0 to 1.5 eV": 0.5}, "shares_at_the_fermi_level_percent": {"Zr 4d": 77, "Ga 4p": 7, "In 5p": 4, "Zn 3d": 1, "the rest": 10}, "states_at_the_fermi_level_per_eV_per_atom_of_its_element": {"Zr 4d": 0.84, "Zn 3d": 0.013, "In 5s": 0.006, "In 5p": 0.089, "Ga 4s": 0.008, "Ga 4p": 0.15}}, "ground_state": {"method": "r²SCAN", "program": "our DFT code", "energy_above_hull_meV_per_atom": 49, "magnetic_order": "none"}, "notes_on_the_results": {"notes": ["Within 1.5 eV of the Fermi level the density of states, per eV and atom and averaged over about 0.1 eV, is highest (1.00) at +1.25 eV. Within 1.5 eV of the Fermi level it is lowest (0.23) at +0.40 eV."]}, "run_times": {"this_property": ["Our DFT code, r²SCAN single point with density of states (6 atoms, 486 k-points, 2,890-point k-mesh for the density of states): 84 s on 4 vCPUs (Intel Xeon)."]}}